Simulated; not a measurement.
{"formula": "Ca3AsN", "space_group": "Pnma", "property": "Seebeck coefficient against doping and temperature", "of": {"carriers": "holes"}, "method": {"name": "Boltzmann equation at a constant relaxation time, on HSE06's bands with spin–orbit coupling, as our own script fitted them to its levels and r²SCAN's", "program": "The DFT code and BoltzTraP2 26.3.1", "known_error": "In our only tests with gaps over 1 eV in r²SCAN, on three oxides and TiCoSb, whose gaps reach 2.2 eV, it fell short of all 14 measured coefficients, typically by a third. Our checks add no k-points between the lines that a note describes, so a value can occasionally be off by several times what they show, above all where many bands cross near an edge, as in a supercell."}, "notes": ["Each mass is that of one parabolic band with as many holes and the same conductivity or Seebeck coefficient.", "The values without an axis are for grains of all orientations side by side.", "While one sign of carrier conducts, the coefficient depends on how the relaxation time changes with energy, and not on its length. The second set of values has scattering in proportion to the density of states, which in doped crystals missed measurements by more, nearly always falling short, and sometimes had the wrong sign.", "Doping only moves the Fermi level in the static crystal's bands, which is crude at 10²¹ per cm³. Phonon drag and polarons are left out, and whether the crystal can be so doped or so heated isn't calculated.", "The remaining notes are on the crystal's structure and ground state.", "The gap in r²SCAN is typically 20 to 30% too narrow, by our tests."], "values": {"net_doping_per_cm3": [1e+18, 1e+19, 1e+20, 1e+21], "seebeck_coefficient_microvolt_per_K": {"300 K": [417, 234, 95, 33], "600 K": [542, 348, 177, 66], "900 K": [617, 420, 236, 95]}, "seebeck_coefficient_with_scattering_by_density_of_states_microvolt_per_K": {"300 K": [324, 148, 42, 8], "600 K": [445, 253, 96, 19], "900 K": [518, 322, 145, 33]}, "seebeck_coefficient_by_axis_microvolt_per_K": {"a": {"300 K": [399, 220, 92, 34], "600 K": [532, 338, 172, 68], "900 K": [611, 414, 232, 99]}, "b": {"300 K": [435, 247, 99, 33], "600 K": [552, 357, 183, 61], "900 K": [622, 425, 238, 87]}, "c": {"300 K": [426, 240, 96, 33], "600 K": [546, 350, 178, 68], "900 K": [619, 422, 238, 99]}}, "conductivity_over_relaxation_time_1e18_per_ohm_m_s": {"300 K": [0.06, 0.58, 4.9, 37], "600 K": [0.05, 0.5, 4.6, 35], "900 K": [0.044, 0.44, 4.2, 33]}, "conductivity_over_relaxation_time_by_axis_1e18_per_ohm_m_s": {"a": {"300 K": [0.077, 0.7, 5.4, 38], "600 K": [0.057, 0.56, 5.0, 37], "900 K": [0.049, 0.48, 4.5, 35]}, "b": {"300 K": [0.049, 0.49, 4.5, 36], "600 K": [0.045, 0.45, 4.2, 34], "900 K": [0.041, 0.41, 3.9, 31]}, "c": {"300 K": [0.056, 0.55, 4.8, 36], "600 K": [0.049, 0.48, 4.5, 35], "900 K": [0.043, 0.43, 4.1, 33]}}, "undoped_seebeck_coefficient_microvolt_per_K": {"900 K": -120}, "undoped_seebeck_coefficient_with_scattering_by_density_of_states_microvolt_per_K": {"900 K": null}, "undoped_seebeck_coefficient_by_axis_microvolt_per_K": {"a": {"900 K": null}, "b": {"900 K": -237}, "c": {"900 K": null}}, "undoped_conductivity_over_relaxation_time_1e18_per_ohm_m_s": {"900 K": 0.00017}, "undoped_conductivity_over_relaxation_time_by_axis_1e18_per_ohm_m_s": {"a": {"900 K": 0.00017}, "b": {"900 K": 0.00018}, "c": {"900 K": 0.00016}}, "undoped_carriers_of_each_sign_per_cm3": {"900 K": 1700000000000000.0}, "fermi_level_below_the_valence_band_top_eV": {"300 K": [-0.05, 0.01, 0.12, 0.37], "600 K": [-0.18, -0.06, 0.09, 0.36], "900 K": [-0.34, -0.16, 0.04, 0.34]}, "conductivity_mass_in_electron_masses": {"300 K": [0.47, 0.49, 0.57, 0.77], "600 K": [0.56, 0.57, 0.62, 0.8], "900 K": [0.64, 0.64, 0.67, 0.85]}, "seebeck_mass_in_electron_masses": {"300 K": [0.55, 0.59, 0.73, 1.1], "600 K": [0.73, 0.74, 0.84, 1.1], "900 K": [0.87, 0.88, 0.94, 1.1]}, "highest_power_factor_over_relaxation_time_1e10_W_per_m_K2_s": {"300 K": 5.5, "600 K": 18, "900 K": 32}, "doping_at_that_power_factor_per_cm3": {"300 K": 5e+20, "600 K": 4e+20, "900 K": 5e+20}, "seebeck_coefficient_at_that_power_factor_microvolt_per_K": {"300 K": 54, "600 K": 100, "900 K": 128}, "with_a_coefficient_of_at_least_100_microvolt_per_K": {"highest_power_factor_over_relaxation_time_1e10_W_per_m_K2_s": {"300 K": null}, "doping_at_that_power_factor_per_cm3": {"300 K": null}, "seebeck_coefficient_at_that_power_factor_microvolt_per_K": {"300 K": null}}, "gap_of_these_bands_eV": 1.67}, "structure": {"cell": {"a": 6.699, "b": 9.502, "c": 6.701}, "sites": [["Ca", "4c", 0.0062, 0.25, 0.0396], ["Ca", "8d", 0.2186, 0.0204, 0.7186], ["As", "4c", 0.4834, 0.25, -0.0019], ["N", "4a", 0, 0, 0]], "relaxed_in": "r²SCAN", "starting_structure": "a measured one from the Crystallography Open Database"}, "ground_state": {"method": "r²SCAN", "program": "dft", "energy_above_hull_meV_per_atom": 0, "magnetic_order": "none"}, "notes_on_the_results": {"notes": ["The bands are r²SCAN's, corrected by a fit to HSE06's own levels at 35 k-points. Near the edges the fit misses a point that is left out of it by about 8 meV, on average.", "The bands have a gap of 1.67 eV, against a gap of 1.24 eV in r²SCAN with spin–orbit coupling.", "Within 0.3 eV of their top, the valence bands have maxima at Γ (one valley), at Γ (one valley, 0.04 eV lower) and at Γ (one valley, 0.17 eV lower).", "The sums count the calculated bands' states within 1.2 eV of the band edges, with BoltzTraP2's limit on the Fermi function's argument (fd._FD_XMAX) set to 60. For the second set, our script finds the mean squared velocity at each energy in bins of 0.005 meV, on up to eight randomly shifted k-meshes.", "BoltzTraP2 interpolated the bands from 255 k-points that symmetry leaves distinct, and misses further points near the edges by about 1 meV. The crystal's lattice planes lie up to 9.5 Å apart, so each k-point near a band edge was put on a line of 12 across the zone, at right angles to those planes. As a check, the sums were repeated with lines of half as many, and with a Fourier series that is smoother from one line to the next, each time with other random shifts. That changes the given tables of Seebeck coefficients and conductivities by 3% or less, with a coefficient's size taken as at least 86 μV/K and at most 500. Any that it changes by over 5%, or doesn't give, is null, as is an axis's coefficient wherever its conductivity is. So is any mass or power factor that rests on one, or itself changes by over 10%, or whose best doping isn't settled.", "The undoped values hang on the gap, and the coefficient above all on the assumption that electrons and holes have the same relaxation time. At 900 K they hold only for a perfect crystal, since a real one's defects can outnumber so few carriers. At 300 and 600 K so few carriers cross the gap that they aren't given.", "The highest power factor is sought among the dopings of 10¹⁷ to 10²¹ per cm³ that give the coefficient the carriers' own sign, and leave the Fermi level within 0.5 eV of the gap. At 300 K its coefficient is under 100 μV/K in size, so the carriers' own conduction of heat would leave a poor thermoelectric."]}, "run_times": {"this_property": ["r²SCAN+SOC single point with band energies, 4 runs (20 atoms, 24 k-points): from 17 s (bands at 5 k-points) to 50 s (bands at 41 k-points) on 16 vCPUs (AMD EPYC), summing to 2.3 min.", "Gaussian-process model of a hybrid's correction to the bands, 3 runs: 1 to 2 s each on 4 vCPUs (AMD EPYC), summing to 4 s.", "HSE06+SOC single point with band energies, 3 runs (20 atoms, 8 k-points, light settings): from 1.9 min (bands at 9 k-points) to 2.0 min (bands at 12 k-points) on 32 vCPUs (AMD EPYC), summing to 5.8 min.", "r²SCAN+SOC single point with band energies, 3 runs (20 atoms, 24 k-points, bands at 57 k-points): 92 s to 2.1 min each on 16 vCPUs (Intel Xeon), summing to 5.6 min.", "BoltzTraP2, band interpolation and Boltzmann transport, 3 runs (20 atoms, 12 bands): from 9 s to 9 s (both of those: 255 irreducible k-points) on 4 vCPUs (AMD EPYC), summing to 27 s.", "BoltzTraP2, band interpolation and search for valleys (20 atoms, 12 bands, 90 irreducible k-points): 2 s on 4 vCPUs (AMD EPYC).", "Together these used 5.2 vCPU-hours."]}}